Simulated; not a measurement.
{"formula": "Fe5CoGa2", "space_group": "Pbam", "property": "electric field gradients and quadrupole couplings", "method": {"name": "r²SCAN", "program": "dft", "known_error": "In our tests on 74 crystals, none a known magnet or with a U, 83 quadrupole couplings lay typically 10% from the measured ones, but small ones can be far off, and in four salts with nearly degenerate d orbitals Fe's Mössbauer splittings were mostly 1.6 to 3 times too large."}, "notes": ["The gradients are for atoms at rest. Vzz is the tensor's principal value of largest size. A coupling is the size of eQVzz/h, for the isotope's tabulated quadrupole moment Q (Stone, IAEA, INDC(NDS)-0833, 2021). A site's number counts its element's sites in the structure's order.", "The gradients are those of the magnetic state, whose order, uneven filling of the orbitals or slight distortion can give a site a gradient or an asymmetry that the structure's symmetry forbids. Where it makes a site's atoms differ, the largest is given. An NQR line leaves out the hyperfine field of that order, which would split it.", "The remaining notes are on the crystal's structure and ground state.", "r²SCAN puts the magnetic metals Cr, Fe and Co too low in energy beside many of their compounds, so one that has been made can seem unstable, most of all where that element is among its competing phases.", "r²SCAN can give a metal moments that are too large, or that the real one lacks, and can choose the wrong order."], "caution": "Some of these results are doubtful; see the notes after them.", "values": {"sites": {"Fe1": {"Vzz_1e21_V_per_m2": -5.76, "asymmetry": 0.34}, "Fe2": {"Vzz_1e21_V_per_m2": -5.7, "asymmetry": 0.16}, "Fe3": {"Vzz_1e21_V_per_m2": -5.29, "asymmetry": 0.44}, "Co": {"Vzz_1e21_V_per_m2": -2.31, "asymmetry": 0.42, "isotope": "59Co", "quadrupole_coupling_size_MHz": 23.4, "highest_NQR_line_MHz": 4.93}, "Ga": {"Vzz_1e21_V_per_m2": -0.52, "asymmetry": 0.02, "Vzz_axis": "at 45° to its shortest bond (to Fe)", "isotope": "69Ga", "quadrupole_coupling_size_MHz": 2.16, "highest_NQR_line_MHz": 1.08}}}, "structure": {"cell": {"a": 5.16, "b": 10.329, "c": 3.623}, "sites": [["Fe", "2a", 0, 0, 0], ["Fe", "4g", 0.0059, 0.253, 0], ["Fe", "4h", 0.2467, 0.8754, 0.5], ["Co", "2c", 0, 0.5, 0], ["Ga", "4h", 0.2473, 0.625, 0.5]], "relaxed_in": "r²SCAN", "starting_structure": "a calculated one from the Alexandria database"}, "ground_state": {"method": "r²SCAN", "program": "dft", "energy_above_hull_meV_per_atom": 24, "magnetic_order": "ferromagnetic"}, "notes_on_the_results": {"notes": ["Among the atoms of Ga, Vzz lies along 2 different directions.", "By Löwdin's projections, Ga's p orbital along the axis of Vzz holds 0.97 electrons, and the two across it 0.95 each on average. These counts move charge from anions to cations, so they compare only between sites with like neighbours, and to about 0.03 electron. In our tests an imbalance of under 0.2 electron followed the gradient poorly.", "At Fe1, Fe2, Fe3 and Co, a coarser mesh of k-points may change the gradient by up to a quarter, or by 0.04 × 10²¹ V/m² where it is small."]}, "run_times": {"this_property": ["r²SCAN single point with electric field gradients, 2 runs (16 atoms, spin-polarised): 62 s (448 k-points) and 1.9 min (936 k-points) on 16 vCPUs (AMD EPYC).", "r²SCAN single point (16 atoms, 448 k-points, spin-polarised): 76 s on 16 vCPUs (AMD EPYC).", "Together these used 68 vCPU-minutes."]}}